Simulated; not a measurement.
{"formula": "Ba3Pd2Sn3", "space_group": "Cmcm", "property": "relaxed structure and formation energy", "method": {"name": "r²SCAN", "program": "dft", "known_error": "On alloys and other crystals with few anions or none in our tests, it missed measured formation enthalpies by 0.05 eV per atom and volumes by 1.5% on average. Its competing phases and elements may have used any of our builds. Put on one zero, their energies agreed within 0.13 meV per atom in nine of ten, but about one magnetic run in fifty ended in another state."}, "notes": ["A learned potential took the relaxation's first steps, and DFT finished it. No distortion of lower symmetry was looked for, except any that an order of spins or orbitals brings, so the crystal may be unstable against one.", "The values with spin–orbit coupling rest on a further run, with no atom moved. All the others leave it out.", "The hull is built from a list of measured and predicted phases of these elements, in the same method. Most of those were relaxed by a learned potential and then loosely by DFT, which in a few left the potential's cell as it was.", "In our tests the cohesive energies of 22 transition metals missed by 0.4 eV per atom on average, and a compound carries its elements' errors in proportion.", "The states at the Fermi level are averaged over about 0.1 eV.", "A label such as Ba1 counts that element's sites, in the structure's order.", "The formation energy is relative to bcc Ba, fcc Pd (ferromagnetic in r²SCAN, unlike the real metal; the moments lower that metal by about 10 meV per Pd atom) and grey Sn.", "Our list of phases has no other structure of this formula, so none was compared.", "r²SCAN puts grey tin, the reference for Sn, about 0.1 eV per atom too far below white tin, the metal (against the real difference in Mehl et al., arXiv:2010.07168). So a metal's formation energy can be about 0.1 eV too high for each Sn atom, as our fit to measured intermetallics also finds, with a wide scatter. That changes its energy above the hull only where elemental Sn is a competing phase."], "values": {"formation_energy_eV_per_atom": -0.747, "energy_above_hull_meV_per_atom": 87, "cohesive_energy_eV_per_atom": 3.76, "band_gap_eV": 0.0, "states_at_fermi_level_per_eV_per_atom": 0.46, "unenhanced_sommerfeld_coefficient_mJ_per_K2_per_mol_of_atoms": 1.09, "density_g_per_cm3": 6.51, "volume_Å3_per_atom": 31.28, "magnetic_order": "none", "formation_energy_with_spin_orbit_eV_per_atom": -0.746, "band_gap_with_spin_orbit_eV": 0.0, "states_at_fermi_level_with_spin_orbit_per_eV_per_atom": 0.46, "dimensions_of_bonding": 3, "is_polar": false, "nearest_neighbours_Å": {"Pd–Sn": 2.73, "Ba–Pd": 3.39, "Ba–Sn": 3.41}, "neighbours": {"Ba1": "5 Sn (2 at 3.41, 2 at 3.66 and 1 at 3.67 Å), 4 Pd at 3.55 Å and 4 Ba at 4.26 Å", "Ba2": "3 Pd (2 at 3.39 and 1 at 3.70 Å), 7 Sn at 3.59 to 3.94 Å and 3 Ba (1 at 3.83 and 2 at 4.26 Å)", "Pd": "4 Sn (1 at 2.73, 1 at 2.77 and 2 at 2.80 Å) and 5 Ba (2 at 3.39, 2 at 3.55 and 1 at 3.70 Å)", "Sn1": "2 Pd at 2.77 Å (122° apart) and 7 Ba (2 at 3.41, 4 at 3.59 and 1 at 3.67 Å)", "Sn2": "3 Pd (1 at 2.73 and 2 at 2.80 Å), 2 Sn at 3.15 Å and 6 Ba at 3.62 to 3.94 Å"}, "lowest_mixture_of_other_formulas": [{"formula": "BaPdSn", "space_group": "P2_1/c", "share_of_atoms": 0.75, "formation_energy_eV_per_atom": -0.83, "structure_is_from": "OQMD"}, {"formula": "BaSn", "space_group": "Cmcm", "share_of_atoms": 0.25, "formation_energy_eV_per_atom": -0.846, "structure_is_from": "the Materials Project"}], "energy_above_that_mixture_meV_per_atom": 87}, "structure": {"cell": {"a": 4.646, "b": 12.33, "c": 17.473}, "sites": [["Ba", "4c", 0, 0.1722, 0.25], ["Ba", "8f", 0, 0.4652, 0.1068], ["Pd", "8f", 0, 0.2351, 0.6114], ["Sn", "4c", 0, 0.8747, 0.25], ["Sn", "8f", 0, 0.1865, 0.041]], "relaxed_in": "r²SCAN", "before_relaxation": {"source": "a calculated one from the Alexandria database", "space_group": "Cmcm", "cell": {"a": 4.695, "b": 12.344, "c": 17.522}, "sites": [["Ba", "4c", 0, 0.1671, 0.25], ["Ba", "8f", 0, 0.4597, 0.1072], ["Pd", "8f", 0, 0.2431, 0.6113], ["Sn", "4c", 0, 0.8697, 0.25], ["Sn", "8f", 0, 0.1811, 0.0401]]}}, "notes_on_the_results": {"notes": ["No moments survive from a start with parallel spins."]}, "run_times": {"relaxation_and_ground_state": ["The learned potential PET-MAD, first guess at the structure, which DFT may not use (16 atoms): 12 s on 4 vCPUs (AMD EPYC).", "r²SCAN single point, 2 runs (16 atoms): 38 s (96 k-points, light settings) and 97 s (24 k-points, spin-polarised) on 4 vCPUs (Intel Xeon).", "r²SCAN single point, 2 runs (16 atoms): 20 s (96 k-points, spin-polarised, light settings) and 30 s (192 k-points) on 16 vCPUs (Intel Xeon).", "r²SCAN relaxation (16 atoms, 96 k-points, 7 steps): 44 s on 16 vCPUs (Intel Xeon).", "r²SCAN single point with band energies (16 atoms, 120 k-points, bands at 112 k-points): 52 s on 16 vCPUs (Intel Xeon).", "r²SCAN single point with density of states (16 atoms, 54 k-points, 432-point k-mesh for the density of states): 32 s on 16 vCPUs (Intel Xeon).", "r²SCAN+SOC single point with density of states (16 atoms, 54 k-points, 432-point k-mesh for the density of states): 2.4 min on 16 vCPUs (Intel Xeon).", "Together these used 95 vCPU-minutes."]}}